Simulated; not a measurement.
{"formula": "CeVO4", "space_group": "I4_1/amd", "property": "the elastic constants, and the bulk, shear and Young's moduli, in a hybrid", "method": {"name": "small strains in a hybrid, starting from the crystal as relaxed in HSEsol", "program": "dft", "run_in": "HSEsol", "as_run": ["The DFT code strained the relaxed crystal in HSEsol. Its stresses aren't corrected for its coarse k-mesh, since we make no such correction for a magnetic insulator."], "by_quantity": ["bulk modulus: HSEsol, Hill's mean"], "in_general": "The crystal is strained slightly along each independent direction, in the hybrid that relaxed it and its own magnetic order. Each cell's atoms are relaxed on a coarse k-mesh, and r²SCAN's change of stress on a fine one corrects for that, except in a magnetic or correlated insulator, or where a strain nearly closes r²SCAN's gap. The moduli are Hill's means at 0 K. The DFT code relaxes the crystal and each strained cell's atoms, and gives the stresses. Our own scripts combine them and fit the constants."}, "notes": ["The DFT code strained the relaxed crystal in HSEsol. Its stresses aren't corrected for its coarse k-mesh, since we make no such correction for a magnetic insulator."], "caution": "Some of these results are doubtful; see the notes after them.", "values": {"bulk_modulus_in_GPa": 126, "shear_modulus_in_GPa": 41, "Young's_modulus_in_GPa": 110}, "structure": {"origin_choice": 2, "cell": {"a": 7.334, "c": 6.427}, "sites": [["Ce", "4a", 0, 0.75, 0.125], ["V", "4b", 0, 0.25, 0.375], ["O", "16h", 0, 0.0725, 0.2072]], "relaxed_in": "HSEsol", "starting_structure": "a measured one from the Crystallography Open Database"}, "notes_on_the_results": {"notes": ["Elastic constants in GPa (atoms relaxed under strains of about 1%, x along a and y in the plane of a and b, averaged over magnetic domains): C₁₁ = 219, C₁₂ = 39.9, C₁₃ = 82.4, C₃₃ = 326, C₄₄ = 40.3, C₆₆ = 8.4.", "A polycrystal, by Hill's mean: bulk modulus 126 GPa, shear modulus 40.7 GPa, Young's modulus 110 GPa, Poisson's ratio 0.35. The crystal is so anisotropic that the mean is only a rough guide, since Reuss's and Voigt's bounds put the shear modulus between 26.2 and 55.1 GPa."]}, "run_times": {"this_calculation": ["HSEsol relaxation in a fixed cell for the elastic constants, 9 runs (24 atoms, 32 k-points, spin-polarised): from 14 min (2 steps) to 2.0 h (6 steps) on 16 vCPUs, summing to 8.2 h."]}}